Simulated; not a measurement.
{"formula": "YAu3", "space_group": "Fm-3m", "property": "Mössbauer parameters", "of": {"nucleus": "197Au"}, "method": {"name": "r²SCAN", "program": "dft", "known_error": "In our tests on ten salts, and no alloy, its splittings missed the measured ones by 0.4 mm/s on average, and by as much where they were small."}, "notes": ["The line was fitted to shifts from −1.47 to +2.45 mm/s, so one outside that range may be further off.", "The values leave out spin–orbit coupling."], "values": {"sites": {"Au1": {"isomer_shift_mm_per_s": null, "quadrupole_splitting_mm_per_s": 0}, "Au2": {"isomer_shift_mm_per_s": null, "quadrupole_splitting_mm_per_s": 0}}}, "structure": {"cell": {"a": 6.847}, "sites": [["Y", "4a", 0, 0, 0], ["Au", "4b", 0.5, 0.5, 0.5], ["Au", "8c", 0.25, 0.25, 0.25]], "relaxed_in": "r²SCAN", "starting_structure": "a guess, made by putting other elements into another crystal's structure, and relaxing or resizing it with learned potentials"}, "ground_state": {"method": "r²SCAN", "program": "dft", "energy_above_hull_meV_per_atom": 55, "magnetic_order": "none"}, "notes_on_the_results": {"notes": ["The parameters are for atoms at rest. They are calculated with harder PAW data than usual. Velocities are for the γ ray of 77.3 keV. A site's number counts its element's sites in the structure's order.", "At Au1 the isomer shift comes out as +1.56 mm/s.", "At Au2 the isomer shift comes out as +4.97 mm/s.", "By Löwdin's projections, Au1's d orbitals hold 9.74 electrons; Au2's d orbitals hold 9.67 electrons. These counts move charge from anions to cations, so they compare only between sites with like neighbours, and to about 0.03 electron.", "The isomer shift is against a source in Pt, from the density at the nucleus by a straight line that is fitted to the measured shifts of 12 sites. It misses those by nearly a fifth of their range, so the shift isn't given as a value.", "The remaining notes are on the crystal's structure and ground state.", "The crystal lies 55 meV per atom above another structure of this formula, one from the Materials Project in space group Pmmn."]}, "run_times": {"this_property": ["r²SCAN single point with electric field gradients, 2 runs (4 atoms, 800 eV cutoff): 12 s (17×17×17 k-mesh) and 22 s (23×23×23 k-mesh) on 4 vCPUs (AMD EPYC).", "r²SCAN single point (4 atoms, 14×14×14 k-mesh): 6 s on 4 vCPUs (AMD EPYC).", "Together these used 2.7 vCPU-minutes."]}}